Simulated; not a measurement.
{"material": "amorphous Ti₀.₈Hf₀.₂O₂ on monolayer WS₂", "family": "amorphous insulators on monolayer channels", "design": {"channel": "WS2", "host": "Ti", "guest": "Hf", "share": 0.2, "nitrogen": 0}, "what": "one periodic stack of amorphous Ti₀.₈Hf₀.₂O₂ and monolayer WS₂, with two interfaces", "formula": "Hf8Ti32W12H8O84S24", "method": "A stack is periodic, with one perfect trigonal prismatic sheet of 12 formula units between the two faces of a film of the insulator. The film was melted and quenched alone by the learned potential PET-MAD, with every mass set to 25 u, and four hydrogens on each face, which extra anions balance (two H₂O in an oxide). Restraints kept it within 21 Å, the anions apart, and each hydrogen on an anion near its face. That potential, with D3's dispersion, laid the sheet on the film and set the stack's height. Then r²SCAN+rVV10 relaxed its atoms for up to about eight steps at Γ, and r²SCAN at one other k-point lined up the sheet and the film's middle by the potentials at their atoms. The insulator's edges are medians over 6 cells of the glass alone, which PET-MAD quenched and r²SCAN relaxed. They are from PBE0 with 1/ε∞ of exact exchange, in one snapshot of PET-MAD's zero-point and 300 K vibrations. The sheet is cut from the 2H crystal, as r²SCAN+rVV10 relaxes that. Its edges are the free sheet's in HSE06, each moved as spin–orbit coupling moves r²SCAN's. The code is our DFT code, but for the crystal, the spin–orbit shifts and the glass's ε∞, which are VASP's.", "check_against_measurements": {"summary": "This method failed its check, against 20 barriers for holes by photoemission on MoS₂ and WS₂ of one or more layers. A change of insulator was 1.31 eV off (root mean square), where 0.5 was allowed and predicting no change gives 1.28. The values were 1.0 eV off, and the worst, one each of TiO₂ and ZnO, 2.5 eV. Three changes of channel on silica were 0.95 eV off, against 0.57. Six conduction edges by internal photoemission were from 0.4 eV too low to 1.4 eV too high. These figures are from before hydrogen was tethered to the anions in the melt. The channel's gap, which the barrier for electrons subtracts, is unchecked, as are the density, the permittivity and the bonds.", "properties": {}}, "caveats": ["The barriers rest on the dipoles of the film's faces, which the potential and the assumed amount of hydrogen set, and the standard errors leave that out. The potential feels no long-range field, and nothing keeps a film unpolarised. So a stack's barriers are for the film's middle, between faces whose own can differ by 2 eV. An insulator that is grown on a sheet may meet it quite differently, and its screening of the sheet's gap isn't included.", "A stack has a gap if r²SCAN gives it over 0.3 eV at its one k-point. The others are averaged in, and the mean is unsound if they are the majority.", "By our own rule, a cell is partly crystallised if its cations' strongest Bragg peak is over half a perfect crystal's. Glassy ones have 0.15 to 0.4 of it, and some lie between.", "The hybrid's gaps of these glasses can miss those of real films by about 2 eV either way. Silica's is 9.9 eV against a measured 8.9 (Afanas'ev and Stesmans, 2000).", "The quick quench leaves defects in some films, such as molecules of water, or silicon with under four anions."], "this_stack": {"electron_barrier_ev": 0.005, "hole_barrier_ev": 2.711, "r2scan_gap_at_one_k_point_ev": 1.25}, "mean_of_all_stacks": {"electron_barrier_ev": 0.194, "hole_barrier_ev": 2.522, "percent_with_a_gap": 100.0}, "partly_crystallised": false, "strongest_bragg_peak_of_the_cations": 0.293, "closest_pair_across_without_hydrogen": {"atoms": "S–O", "angstrom": 3.06}, "hydrogens_on_no_anion": 0, "quench_ps": 14.4, "structure_from_learned_potential": {"lattice_angstrom": [[10.97, 0.0, 0.0], [-5.485, 9.5, 0.0], [0.0, 0.0, 24.228]], "sites_fractional": [["W", 0.182, 0.6736, 0.0622], ["S", 0.8487, 0.341, 0.9979], ["S", 0.8488, 0.3395, 0.127], ["W", 0.3484, 0.0068, 0.0619], ["S", 0.0144, 0.6726, 0.9984], ["S", 0.0166, 0.6751, 0.1271], ["W", 0.1825, 0.174, 0.0618], ["S", 0.8484, 0.8398, 0.9979], ["S", 0.8493, 0.8417, 0.1265], ["W", 0.3485, 0.5074, 0.0617], ["S", 0.0157, 0.1737, 0.9976], ["S", 0.0153, 0.1738, 0.126], ["W", 0.5151, 0.8405, 0.0623], ["S", 0.1817, 0.5078, 0.9972], ["S", 0.1821, 0.5073, 0.1264], ["W", 0.5153, 0.3404, 0.0623], ["S", 0.1816, 0.0063, 0.9975], ["S", 0.1822, 0.0077, 0.1261], ["W", 0.6818, 0.6745, 0.0627], ["S", 0.3493, 0.3404, 0.9973], ["S", 0.3492, 0.3414, 0.1259], ["W", 0.848, 0.007, 0.0618], ["S", 0.5162, 0.6744, 0.9976], ["S", 0.5145, 0.6737, 0.1268], ["W", 0.6818, 0.1737, 0.0622], ["S", 0.3489, 0.8404, 0.9979], ["S", 0.3482, 0.8409, 0.1267], ["W", 0.8495, 0.5067, 0.0633], ["S", 0.5152, 0.1741, 0.9976], ["S", 0.5144, 0.1736, 0.1264], ["W", 0.0153, 0.8401, 0.0621], ["S", 0.6842, 0.5084, 0.9995], ["S", 0.6811, 0.5073, 0.1272], ["W", 0.0154, 0.3408, 0.062], ["S", 0.6814, 0.0069, 0.9976], ["S", 0.6823, 0.0073, 0.1266], ["Hf", 0.6116, 0.5564, 0.5783], ["O", 0.542, 0.878, 0.4876], ["O", 0.569, 0.2246, 0.6972], ["O", 0.017, 0.1435, 0.6906], ["Hf", 0.419, 0.7661, 0.7806], ["O", 0.321, 0.806, 0.426], ["Ti", 0.7624, 0.874, 0.7006], ["O", 0.3083, 0.1311, 0.5212], ["O", 0.4288, 0.0998, 0.6128], ["Ti", 0.109, 0.5058, 0.5788], ["O", 0.7347, 0.5791, 0.3637], ["Ti", 0.2656, 0.9039, 0.7122], ["O", 0.6993, 0.2015, 0.6017], ["O", 0.4734, 0.3801, 0.2893], ["O", 0.3034, 0.6641, 0.5789], ["Ti", 0.4169, 0.7436, 0.6498], ["O", 0.8563, 0.3535, 0.7237], ["O", 0.7744, 0.1218, 0.5114], ["O", 0.8814, 0.6407, 0.8495], ["O", 0.4275, 0.3681, 0.5813], ["Hf", 0.8923, 0.5699, 0.5225], ["Ti", 0.2536, 0.4358, 0.4248], ["O", 0.1725, 0.7854, 0.893], ["O", 0.5813, 0.4389, 0.8812], ["O", 0.2617, 0.0716, 0.714], ["O", 0.3588, 0.8857, 0.2977], ["O", 0.2048, 0.1974, 0.2318], ["O", 0.7909, 0.4062, 0.4616], ["O", 0.9797, 0.7439, 0.4731], ["Ti", 0.715, 0.2659, 0.5332], ["Hf", 0.9204, 0.7614, 0.39], ["Ti", 0.274, 0.9858, 0.5709], ["O", 0.7455, 0.0926, 0.6921], ["O", 0.4112, 0.5603, 0.7711], ["O", 0.5514, 0.341, 0.4006], ["O", 0.7693, 0.9118, 0.6288], ["O", 0.0361, 0.9896, 0.4279], ["O", 0.2902, 0.1025, 0.3186], ["O", 0.329, 0.8956, 0.522], ["O", 0.2099, 0.8626, 0.6354], ["O", 0.8266, 0.6744, 0.579], ["O", 0.598, 0.9216, 0.8115], ["O", 0.8088, 0.0633, 0.3893], ["Ti", 0.4638, 0.9819, 0.4561], ["O", 0.2918, 0.85, 0.7849], ["Ti", 0.5457, 0.517, 0.3392], ["O", 0.8475, 0.9385, 0.5394], ["O", 0.6532, 0.9607, 0.2973], ["Ti", 0.9321, 0.2469, 0.6795], ["O", 0.105, 0.205, 0.3395], ["Ti", 0.534, 0.5753, 0.707], ["O", 0.9313, 0.3879, 0.5371], ["O", 0.6612, 0.4719, 0.7674], ["O", 0.2117, 0.1601, 0.6148], ["Hf", 0.4081, 0.2503, 0.6549], ["O", 0.3555, 0.426, 0.3691], ["O", 0.0949, 0.3856, 0.7339], ["O", 0.8637, 0.9657, 0.7664], ["O", 0.0571, 0.5635, 0.792], ["Ti", 0.7513, 0.9136, 0.829], ["Ti", 0.7523, 0.4187, 0.3906], ["O", 0.3771, 0.5948, 0.4673], ["O", 0.168, 0.385, 0.5454], ["O", 0.0417, 0.6351, 0.5799], ["O", 0.442, 0.9232, 0.6961], ["O", 0.1373, 0.605, 0.4835], ["Ti", 0.5925, 0.0839, 0.6578], ["Ti", 0.0391, 0.5359, 0.7208], ["O", 0.0557, 0.2778, 0.443], ["Ti", 0.082, 0.0439, 0.7488], ["O", 0.7274, 0.6953, 0.7073], ["Ti", 0.6953, 0.1004, 0.3483], ["O", 0.2529, 0.448, 0.2711], ["Ti", 0.9976, 0.1215, 0.3958], ["O", 0.3384, 0.0593, 0.4237], ["O", 0.0823, 0.7425, 0.7195], ["O", 0.1726, 0.2094, 0.7885], ["O", 0.1274, 0.8197, 0.3664], ["O", 0.1828, 0.5323, 0.3795], ["O", 0.5293, 0.0317, 0.3834], ["O", 0.5976, 0.5368, 0.4913], ["O", 0.5436, 0.9149, 0.6059], ["O", 0.2762, 0.6607, 0.6994], ["O", 0.4865, 0.6119, 0.6375], ["Hf", 0.0824, 0.7484, 0.8211], ["O", 0.9481, 0.5782, 0.3873], ["Ti", 0.3246, 0.717, 0.503], ["O", 0.68, 0.7261, 0.8377], ["Ti", 0.1368, 0.6538, 0.4068], ["Ti", 0.2596, 0.2698, 0.543], ["Ti", 0.6812, 0.8183, 0.3276], ["O", 0.0473, 0.44, 0.6446], ["O", 0.8633, 0.8656, 0.3364], ["O", 0.3189, 0.3223, 0.467], ["Ti", 0.9677, 0.9083, 0.4978], ["O", 0.559, 0.7788, 0.7128], ["Ti", 0.2784, 0.2574, 0.2995], ["O", 0.0674, 0.1267, 0.525], ["Ti", 0.5994, 0.6881, 0.4656], ["Hf", 0.9935, 0.0389, 0.6113], ["O", 0.0709, 0.9204, 0.7974], ["Ti", 0.7199, 0.4112, 0.7091], ["Ti", 0.3071, 0.9658, 0.3513], ["O", 0.9762, 0.9056, 0.6771], ["O", 0.3506, 0.6858, 0.8552], ["O", 0.0634, 0.9081, 0.567], ["O", 0.3549, 0.3722, 0.7022], ["Ti", 0.9679, 0.2309, 0.5225], ["O", 0.5499, 0.1659, 0.4891], ["Ti", 0.6723, 0.9231, 0.5538], ["O", 0.7926, 0.7941, 0.4526], ["O", 0.5959, 0.6604, 0.2869], ["O", 0.9402, 0.1921, 0.601], ["O", 0.7601, 0.29, 0.3446], ["Hf", 0.9917, 0.7451, 0.6398], ["O", 0.5772, 0.7034, 0.3869], ["O", 0.8511, 0.0251, 0.8867], ["O", 0.5996, 0.7299, 0.5445], ["Ti", 0.4266, 0.2303, 0.4545], ["O", 0.8821, 0.554, 0.6763], ["O", 0.7, 0.4192, 0.5561], ["O", 0.5987, 0.4561, 0.6594], ["Ti", 0.2468, 0.382, 0.7569], ["Ti", 0.7033, 0.5719, 0.8341], ["H", 0.3439, 0.5252, 0.2603], ["H", 0.4512, 0.8973, 0.2908], ["H", 0.2253, 0.4825, 0.3031], ["H", 0.1637, 0.2477, 0.2146], ["H", 0.2517, 0.7691, 0.8946], ["H", 0.5992, 0.4195, 0.9181], ["H", 0.9492, 0.0583, 0.8932], ["H", 0.3925, 0.6383, 0.8736]]}, "structure_after_r2scan": {"lattice_angstrom": [[10.97, 0.0, 0.0], [-5.485, 9.5, 0.0], [0.0, 0.0, 24.228]], "sites_fractional": [["W", 0.1951, 0.6986, 0.0721], ["S", 0.8614, 0.3652, 0.0077], ["S", 0.8623, 0.3644, 0.1374], ["W", 0.3617, 0.0313, 0.072], ["S", 0.0273, 0.6973, 0.0079], ["S", 0.0293, 0.6988, 0.1376], ["W", 0.1958, 0.198, 0.0721], ["S", 0.8618, 0.8643, 0.0077], ["S", 0.8619, 0.8651, 0.1373], ["W", 0.3621, 0.5317, 0.0718], ["S", 0.0284, 0.1979, 0.0074], ["S", 0.0283, 0.1985, 0.1363], ["W", 0.5284, 0.8648, 0.0722], ["S", 0.1951, 0.532, 0.0071], ["S", 0.1955, 0.5319, 0.1366], ["W", 0.5285, 0.3648, 0.0725], ["S", 0.1948, 0.0308, 0.0072], ["S", 0.1957, 0.0312, 0.1368], ["W", 0.695, 0.6983, 0.0727], ["S", 0.3624, 0.3648, 0.0072], ["S", 0.3621, 0.3656, 0.1367], ["W", 0.8611, 0.031, 0.0722], ["S", 0.5292, 0.6986, 0.0073], ["S", 0.5277, 0.6979, 0.1371], ["W", 0.6952, 0.1981, 0.0725], ["S", 0.3619, 0.8647, 0.0073], ["S", 0.3618, 0.865, 0.1369], ["W", 0.8623, 0.5315, 0.0731], ["S", 0.529, 0.1985, 0.0076], ["S", 0.5279, 0.1977, 0.1372], ["W", 0.0286, 0.8646, 0.0724], ["S", 0.6964, 0.532, 0.0085], ["S", 0.6948, 0.5315, 0.1376], ["W", 0.0284, 0.3653, 0.072], ["S", 0.6947, 0.0317, 0.0075], ["S", 0.6948, 0.0311, 0.1372], ["Hf", 0.606, 0.5482, 0.5745], ["O", 0.5375, 0.8639, 0.4833], ["O", 0.5615, 0.2149, 0.6949], ["O", 0.0037, 0.1273, 0.6894], ["Hf", 0.4169, 0.7561, 0.7779], ["O", 0.3187, 0.7918, 0.4207], ["Ti", 0.7578, 0.8701, 0.6998], ["O", 0.2986, 0.1178, 0.5193], ["O", 0.4233, 0.091, 0.6086], ["Ti", 0.1018, 0.4952, 0.5755], ["O", 0.7307, 0.5822, 0.362], ["Ti", 0.2602, 0.8955, 0.7098], ["O", 0.6977, 0.1975, 0.6015], ["O", 0.4869, 0.4035, 0.2827], ["O", 0.2975, 0.65, 0.5743], ["Ti", 0.4131, 0.7302, 0.6462], ["O", 0.8473, 0.3442, 0.7208], ["O", 0.767, 0.1068, 0.5112], ["O", 0.8728, 0.6271, 0.8376], ["O", 0.4244, 0.3582, 0.5757], ["Hf", 0.8865, 0.5597, 0.5184], ["Ti", 0.2492, 0.4158, 0.4173], ["O", 0.1631, 0.7669, 0.8906], ["O", 0.5884, 0.4388, 0.8825], ["O", 0.2571, 0.0638, 0.7087], ["O", 0.3586, 0.8891, 0.2928], ["O", 0.2016, 0.1944, 0.24], ["O", 0.7914, 0.401, 0.4572], ["O", 0.9724, 0.7362, 0.4704], ["Ti", 0.7095, 0.2549, 0.5324], ["Hf", 0.9254, 0.7632, 0.3886], ["Ti", 0.2707, 0.9703, 0.5673], ["O", 0.7372, 0.0802, 0.6908], ["O", 0.4086, 0.5503, 0.768], ["O", 0.55, 0.3224, 0.402], ["O", 0.7619, 0.9037, 0.6273], ["O", 0.0416, 0.9863, 0.4284], ["O", 0.3151, 0.1217, 0.3219], ["O", 0.3247, 0.8804, 0.5176], ["O", 0.2067, 0.8518, 0.632], ["O", 0.8211, 0.6634, 0.5757], ["O", 0.5972, 0.9156, 0.8053], ["O", 0.7995, 0.0575, 0.383], ["Ti", 0.4606, 0.9688, 0.453], ["O", 0.287, 0.8371, 0.7812], ["Ti", 0.5611, 0.5508, 0.3293], ["O", 0.8425, 0.924, 0.5398], ["O", 0.6573, 0.9743, 0.2913], ["Ti", 0.9248, 0.2358, 0.6758], ["O", 0.1296, 0.2218, 0.3486], ["Ti", 0.534, 0.566, 0.7058], ["O", 0.9234, 0.3757, 0.5338], ["O", 0.6354, 0.4636, 0.7615], ["O", 0.2052, 0.1608, 0.6123], ["Hf", 0.4018, 0.2414, 0.6511], ["O", 0.3747, 0.4387, 0.365], ["O", 0.0874, 0.372, 0.7287], ["O", 0.8622, 0.9539, 0.7662], ["O", 0.0597, 0.5526, 0.7889], ["Ti", 0.7463, 0.9066, 0.8283], ["Ti", 0.7457, 0.4169, 0.3878], ["O", 0.3701, 0.58, 0.4602], ["O", 0.1597, 0.3733, 0.5408], ["O", 0.036, 0.6253, 0.5757], ["O", 0.4349, 0.9132, 0.6928], ["O", 0.1308, 0.5967, 0.479], ["Ti", 0.5861, 0.0745, 0.6567], ["Ti", 0.0307, 0.5223, 0.718], ["O", 0.0343, 0.2518, 0.4415], ["Ti", 0.0774, 0.0336, 0.746], ["O", 0.7256, 0.6913, 0.7055], ["Ti", 0.6913, 0.1063, 0.344], ["O", 0.2407, 0.444, 0.2725], ["Ti", 0.991, 0.101, 0.3899], ["O", 0.3313, 0.041, 0.4238], ["O", 0.0796, 0.728, 0.7148], ["O", 0.1714, 0.2018, 0.7839], ["O", 0.1283, 0.8213, 0.363], ["O", 0.1703, 0.5131, 0.3767], ["O", 0.5243, 0.0268, 0.3798], ["O", 0.5981, 0.5347, 0.4859], ["O", 0.5379, 0.9061, 0.6027], ["O", 0.2755, 0.6469, 0.6958], ["O", 0.4853, 0.6015, 0.6342], ["Hf", 0.0803, 0.7352, 0.8181], ["O", 0.9463, 0.5799, 0.3834], ["Ti", 0.3198, 0.7011, 0.4981], ["O", 0.6727, 0.7183, 0.8349], ["Ti", 0.1336, 0.6438, 0.4023], ["Ti", 0.2519, 0.2587, 0.5408], ["Ti", 0.7013, 0.849, 0.3269], ["O", 0.0388, 0.432, 0.6412], ["O", 0.8875, 0.8979, 0.34], ["O", 0.3081, 0.306, 0.4619], ["Ti", 0.965, 0.9023, 0.4974], ["O", 0.553, 0.7676, 0.7092], ["Ti", 0.2995, 0.2748, 0.3016], ["O", 0.0586, 0.1146, 0.5238], ["Ti", 0.5972, 0.6853, 0.4615], ["Hf", 0.9879, 0.0309, 0.6098], ["O", 0.0758, 0.9096, 0.7918], ["Ti", 0.7102, 0.4032, 0.7064], ["Ti", 0.3099, 0.9666, 0.3485], ["O", 0.9739, 0.8956, 0.6742], ["O", 0.3522, 0.6786, 0.8525], ["O", 0.0608, 0.8994, 0.5654], ["O", 0.351, 0.364, 0.6984], ["Ti", 0.9632, 0.2217, 0.5163], ["O", 0.5447, 0.1502, 0.4876], ["Ti", 0.6694, 0.9148, 0.5526], ["O", 0.791, 0.7962, 0.449], ["O", 0.6347, 0.6993, 0.2809], ["O", 0.9357, 0.1839, 0.5998], ["O", 0.7593, 0.2953, 0.3398], ["Hf", 0.9874, 0.7351, 0.6364], ["O", 0.584, 0.7198, 0.3799], ["O", 0.8358, 0.0172, 0.887], ["O", 0.5943, 0.72, 0.5403], ["Ti", 0.4195, 0.2144, 0.453], ["O", 0.8727, 0.5458, 0.6743], ["O", 0.693, 0.4085, 0.5511], ["O", 0.5951, 0.4464, 0.6549], ["Ti", 0.2424, 0.3735, 0.7528], ["Ti", 0.6932, 0.5625, 0.8297], ["H", 0.293, 0.5212, 0.2474], ["H", 0.4489, 0.9003, 0.2823], ["H", 0.2106, 0.481, 0.303], ["H", 0.1425, 0.227, 0.2238], ["H", 0.244, 0.7541, 0.8945], ["H", 0.6166, 0.421, 0.9178], ["H", 0.916, 0.0341, 0.9088], ["H", 0.3845, 0.6252, 0.8729]]}, "definitions": "The barrier for holes is the channel's valence edge less the insulator's, and that for electrons is the insulator's conduction edge less the channel's. By our own rule, the glass's valence edge passes over one filled level for every 20 anions, which in oxides usually puts it 0.2 to 0.7 eV under the highest, and with nitrogen can put it further. Its conduction edge passes over up to as many empty levels that are spread over fewer than ten atoms.", "run_times": ["r²SCAN and HSE06 on the channel in our DFT code, 2 runs (3 to 12 atoms): 22 to 28 s each on 16 vCPUs (AMD EPYC, Intel Xeon).", "melt, quench and vibrations of the glass with PET-MAD, 6 runs (105 atoms): 1,801 to 2,863 s each on 4 vCPUs (AMD EPYC).", "r²SCAN relaxation of the glass in our DFT code, 6 runs (105 atoms): 238 to 705 s each on 16 vCPUs (AMD EPYC, Intel Xeon).", "levels of the glass in our DFT code, once with HSE06 and twice with dielectric-dependent PBE0, 6 runs (105 atoms): 349 to 1,155 s each on 16 vCPUs (AMD EPYC, Intel Xeon).", "melt and quench of the film with PET-MAD, 16 runs (132 atoms): 1,575 to 3,360 s each on 4 vCPUs (AMD EPYC).", "relaxation of the sheet on the film with PET-MAD and D3, 16 runs (168 atoms): 406 to 713 s each on 4 vCPUs (AMD EPYC).", "r²SCAN+rVV10 relaxation of the stack in our DFT code, 16 runs (168 atoms): 66 to 275 s each on 16 vCPUs (AMD EPYC, Intel Xeon)."]}